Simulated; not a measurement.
{"formula": "WMo2Te4Se2", "space_group": "P3m1", "property": "effective masses", "method": {"name": "r²SCAN+rVV10 without spin–orbit coupling or phonons, as the bare bands' conductivity masses, averaged over each edge's carriers at 300 K", "program": "The DFT code and BoltzTraP2 26.3.1", "known_error": "In our tests on two lead chalcogenides, of whose gaps spin–orbit coupling takes much, masses without it were about four times the measured ones or more."}, "notes": ["A carrier's mass is the harmonic mean over directions.", "The distance to the next band is the least at one k-point, among the states within 0.1 eV of the edge.", "Values are capped at 50 mₑ. A heavier mass is only rough, and the interpolation's noise can make it far too light.", "The remaining notes are on the crystal's structure and ground state.", "With spin–orbit coupling a gap in r²SCAN+rVV10 is usually too narrow, so it needn't be nearer the real one than the gap without."], "caution": "Some of these results are doubtful; see the notes after them.", "values": {"electron_mass_mₑ": 0.68, "electron_masses_by_direction_mₑ": {"in the ab plane": 0.46, "along c": "over 50"}, "electron_density_of_states_mass_mₑ": 1.5, "effective_density_of_conduction_states_at_300_K_per_cm3": 4.4e+19, "conduction_bottom_at": "H", "distance_to_the_next_conduction_band_eV": 0.91, "hole_mass_mₑ": 0.82, "hole_masses_by_direction_mₑ": {"in the ab plane": 0.55, "along c": "over 50"}, "hole_density_of_states_mass_mₑ": 1.5, "effective_density_of_valence_states_at_300_K_per_cm3": 4.7e+19, "valence_top_at": "H", "distance_to_the_next_valence_band_eV": 0.17}, "structure": {"cell": {"a": 3.457, "c": 21.421}, "sites": [["W", "1a", 0, 0, 0], ["Mo", "1a", 0, 0, 0.348], ["Mo", "1b", "1/3", "2/3", 0.6647], ["Te", "1a", 0, 0, 0.5794], ["Te", "1a", 0, 0, 0.7499], ["Te", "1b", "1/3", "2/3", 0.0855], ["Te", "1b", "1/3", "2/3", 0.9144], ["Se", "1b", "1/3", "2/3", 0.2728], ["Se", "1b", "1/3", "2/3", 0.4232]], "relaxed_in": "r²SCAN+rVV10", "starting_structure": "a calculated one from the Alexandria database"}, "ground_state": {"method": "r²SCAN+rVV10", "program": "dft", "energy_above_hull_meV_per_atom": 65, "magnetic_order": "none"}, "notes_on_the_results": {"notes": ["Spin–orbit coupling, which is left out, takes much of HSE06's gap, so the real masses may be far from these, and even several times lighter.", "Electrons, whose edge lies at H: 0.46 mₑ in the ab plane and over 100000 along c, with a harmonic mean of 0.68. Their density-of-states mass, with all bands and valleys, is 1.45 mₑ. At the edge's own wavevector, the next band lies 0.98 eV higher. Among the states within 0.1 eV of the edge, that vertical distance falls to about 0.91 eV.", "Holes, whose edge lies at H: 0.55 mₑ in the ab plane and 180 along c, with a harmonic mean of 0.82. Their density-of-states mass, with all bands and valleys, is 1.52 mₑ. At the edge's own wavevector, the next band lies 0.20 eV lower. Among the states within 0.1 eV of the edge, that vertical distance falls to about 0.17 eV.", "Spin–orbit coupling may invert these bands, which would make these masses false.", "The remaining notes are on the crystal's structure and ground state.", "Another structure of this formula, one from the Materials Project in space group P3m1 too but with its atoms arranged differently, lies 24 meV per atom below the crystal.", "In r²SCAN+rVV10, a gap as narrow as this crystal's is often half the real one, or less."]}, "run_times": {"this_property": ["r²SCAN+rVV10 single point with band energies, 2 runs (9 atoms, 144 k-points): 18 s (bands at 1 k-point) and 25 s (bands at 38 k-points) on 4 vCPUs (Intel Xeon).", "r²SCAN+rVV10 single point with band energies, 4 runs (9 atoms, 144 k-points): from 9 s (bands at 76 k-points) to 71 s (bands at 320 k-points) on 16 vCPUs, summing to 2.0 min.", "BoltzTraP2, band interpolation and Boltzmann transport (9 atoms, 3 bands, 156 irreducible k-points): 3 s on 4 vCPUs (AMD EPYC).", "Together these used 35 vCPU-minutes."]}}